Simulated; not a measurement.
{"formula": "Y5As2O10Cl", "space_group": "C2/m", "property": "refractive index and optical absorption", "method": {"name": "r²SCAN by independent particles, moved to HSE06's gap, without excitons, local fields, phonons or spin–orbit coupling", "program": "dft", "known_error": "In our tests on 54 crystals with direct gaps over 1.2 eV, it missed the refractive index measured below the gap by 3% on average, while Abbe numbers were about a quarter too high, and absorption near the edge was often only half the measured."}, "notes": ["The remaining notes are on the crystal's structure and ground state.", "The gap in r²SCAN is typically 20 to 30% too narrow, by our tests."], "caution": "Some of these results are doubtful; see the notes after them.", "structure": {"cell": {"a": 11.945, "b": 5.522, "c": 8.693, "beta": 115.13}, "sites": [["Y", "2a", 0, 0, 0], ["Y", "4i", 0.257, 0, 0.8793], ["Y", "4i", 0.4987, 0, 0.2907], ["As", "4i", 0.2143, 0, 0.3947], ["O", "4i", 0.3657, 0, 0.4094], ["O", "8j", 0.1198, 0.2524, 0.9115], ["O", "8j", 0.1415, 0.2379, 0.2424], ["Cl", "2c", 0, 0, 0.5]], "relaxed_in": "r²SCAN", "starting_structure": "a guess, made by putting other elements into another crystal's structure, and relaxing or resizing it with learned potentials"}, "values": {"refractive_index_at_long_wavelengths": 1.99, "electronic_permittivity": 3.96, "refractive_index_at_589_nm": 2.03, "refractive_index_at_589_nm_by_polarisation": {"at 4° from c": 1.98, "along b": 2.05, "nearly perpendicular to the bc plane": 2.06}, "birefringence_at_long_wavelengths": 0.077, "birefringence_at_589_nm": 0.084, "abbe_number": 33, "onset_of_direct_absorption_at_1_per_μm_eV": 4.48, "onset_above_band_gap_eV": 0.15, "onset_of_direct_absorption_at_10_per_μm_eV": 4.55, "direct_absorption_at_589_nm_per_μm": 0, "efficiency_of_an_ideal_solar_cell_0.5_μm_thick_by_direct_absorption_percent": 0.0}, "ground_state": {"method": "r²SCAN", "program": "dft", "energy_above_hull_meV_per_atom": 0, "magnetic_order": "none"}, "notes_on_the_results": {"notes": ["Every transition is moved up by 0.70 eV, which makes the least direct gap 4.48 eV, as in HSE06. The band gap in HSE06 is 4.33 eV, and without phonons nothing is absorbed between the two.", "The transition across r²SCAN's least direct gap, at Γ, is weak: its Kane energy 2|p|²/m is 1.00 eV, as a mean over polarisations. The first transition at that point whose mean Kane energy is 1 eV or more lies 1.91 eV higher. But absorption is strong just above that gap, so the transition across the least direct gap doesn't describe the edge.", "Some polarisation reaches 1 per μm at 4.48 eV, and at 4.60 eV all of them do, a spread of 0.12 eV. The first polarisation lies along b and the last nearly perpendicular to the bc plane, 90° apart.", "Up to 11 eV, the mean ε₂, smoothed by 0.1 eV, has peaks of 1.2 at 4.7 eV, 1.4 at 5.2 eV and 6.0 at 9.1 eV.", "The onsets share the error of HSE06's gap. In our tests on crystals other than halides to which it gave 4 to 6 eV, HSE06 missed 14 measured band gaps by 0.4 eV on average, nearly always too narrow, and 28 edges of absorption by as much, either way."]}, "run_times": {"this_property": ["HSE06 single point with band energies (18 atoms, 30 k-points, bands at 6 k-points): 18 s on 16 vCPUs (AMD EPYC).", "r²SCAN single point with independent-particle optics (18 atoms, 72 k-points, 36-point k-mesh for the optics, 157 bands, k·p interpolation between the k-points): 78 s on 4 vCPUs (Intel Xeon).", "r²SCAN single point with independent-particle optics (18 atoms, 72 k-points, 1 k-point for the optics, 57 empty bands): 32 s on 4 vCPUs (Intel Xeon).", "Together these used 12 vCPU-minutes."]}}